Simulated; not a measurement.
{"material": "La(001) on B-ended TiB₂(0001) (aluminium diboride structure)", "family": "metal films on borides", "design": {"metal": "La(001)", "substrate": "TiB2(0001):B"}, "interface": "La(001) on B-ended TiB₂(0001) (aluminium diboride structure)", "metal_structure": "fcc", "model": "A clean film on a clean face, at 0 K. It is strained to a common cell with at least six of its atoms to a layer, and never to a smaller one or a multiple of that, even where the two lattices match, so it usually meets the face at many different sites. The work of adhesion is the work to part them, or twice the metal's surface energy if that is less. The contact angle follows from it by the Young–Dupré equation.", "method": "r²SCAN+rVV10 with PAW at 450 eV, in the DFT code. The learned potential PET-MAD searched for the face's reconstruction and the film's placing, and DFT relaxed the lowest that it found, with the ceramic's lower half held and the film's outer layers rigid. There is no dipole correction. Each material's crystal and surface energy, and an insulator's band edges, were calculated once beforehand, and aren't among this design's timed runs.", "check_against_measurements": {"summary": "The work of adhesion was compared with published wetting, mostly read at second hand (Samsonov 1973, Passerone 2006 and 2007, and others). Nearly all is of liquid drops, whose works were divided by 0.78, the median ratio of the liquids' measured tensions to the calculated surface energies. On 18 pairs, changes were 1.21 J/m² off, against 1.36 for predicting none. All 18 were calculated to wet fully, though 13 were measured at over 90°, perhaps on oxidised faces. Each value is then twice the metal's surface energy, whatever the substrate. With one disputed pair, Cu on TiB₂, the method is no better than predicting no change. The height is unchecked. Those pairs are all on TiB₂, ZrB₂ and HfB₂, so the other borides are unchecked, as are films of Sb, Bi and compounds.", "properties": {"work of adhesion": {"bar": "missed, with an error in a change of 1.21 J/m² where at most 0.45 was allowed, and 55% of signs right where 80% were needed", "least_change_taken_as_resolved": "1.3 J/m²"}}}, "work_of_adhesion_J_per_m2": 1.68, "work_to_part_J_per_m2": 4.36, "work_to_part_before_sides_relax_J_per_m2": 4.77, "work_to_part_by_PET_MAD_J_per_m2": 3.44, "contact_angle_degrees": 0, "metal_surface_energy_J_per_m2": 0.84, "ceramic_surface_energy_mean_of_both_faces_J_per_m2": 4.68, "first_layer_above_highest_ceramic_atom_angstrom": 2.14, "first_layer_to_nearest_ceramic_atom": {"La–Ti": {"least_angstrom": 3.78, "mean_angstrom": 3.84}, "La–B": {"least_angstrom": 2.59, "mean_angstrom": 2.66}}, "area_angstrom2": 94.9, "film_principal_strains": [0.0382, -0.045], "angle_as_laid_between_film_shortest_in_plane_bond_and_face_shortest_repeat_degrees": 12.2, "k_mesh": [3, 2, 1], "structure_relaxed_by_PET_MAD": {"cell_angstrom": [[-1.511, 7.853, 0.0], [-12.09, 0.0, 0.0], [0.0, 0.0, 29.713]], "elements": ["Ti", "Ti", "Ti", "Ti", "Ti", "Ti", "Ti", "Ti", "Ti", "Ti", "Ti", "Ti", "B", "B", "B", "B", "B", "B", "B", "B", "B", "B", "B", "B", "B", "B", "B", "B", "B", "B", "B", "B", "B", "B", "B", "B", "Ti", "Ti", "Ti", "Ti", "Ti", "Ti", "Ti", "Ti", "Ti", "Ti", "Ti", "Ti", "B", "B", "B", "B", "B", "B", "B", "B", "B", "B", "B", "B", "B", "B", "B", "B", "B", "B", "B", "B", "B", "B", "B", "B", "Ti", "Ti", "Ti", "Ti", "Ti", "Ti", "Ti", "Ti", "Ti", "Ti", "Ti", "Ti", "B", "B", "B", "B", "B", "B", "B", "B", "B", "B", "B", "B", "B", "B", "B", "B", "B", "B", "B", "B", "B", "B", "B", "B", "La", "La", "La", "La", "La", "La", "La", "La", "La", "La", "La", "La", "La", "La", "La", "La", "La", "La", "La", "La", "La", "La", "La", "La", "La", "La", "La", "La"], "positions_angstrom": [[-9.067, 0.0, 5.5], [-10.579, 2.618, 5.5], [-12.09, 5.235, 5.5], [-6.045, 0.0, 5.5], [-7.556, 2.618, 5.5], [-9.067, 5.235, 5.5], [-3.022, 0.0, 5.5], [-4.534, 2.618, 5.5], [-6.045, 5.235, 5.5], [-12.09, 0.0, 5.5], [-1.511, 2.618, 5.5], [-3.022, 5.235, 5.5], [-9.068, 1.745, 7.03], [-10.579, 4.363, 7.03], [-12.09, 6.98, 7.03], [-6.045, 1.745, 7.03], [-7.556, 4.363, 7.03], [-9.068, 6.98, 7.03], [-3.022, 1.745, 7.03], [-4.534, 4.363, 7.03], [-6.045, 6.98, 7.03], [-12.09, 1.745, 7.03], [-1.511, 4.363, 7.03], [-3.022, 6.98, 7.03], [-7.556, 0.873, 7.03], [-9.068, 3.49, 7.03], [-10.579, 6.108, 7.03], [-4.534, 0.873, 7.03], [-6.045, 3.49, 7.03], [-7.556, 6.108, 7.03], [-1.511, 0.873, 7.03], [-3.022, 3.49, 7.03], [-4.534, 6.108, 7.03], [-10.579, 0.873, 7.03], [-12.09, 3.49, 7.03], [-1.511, 6.108, 7.03], [-9.068, 0.0, 8.648], [-10.579, 2.618, 8.648], [-12.09, 5.235, 8.648], [-6.045, 0.0, 8.648], [-7.556, 2.618, 8.648], [-9.068, 5.235, 8.648], [-3.022, 0.0, 8.648], [-4.534, 2.618, 8.648], [-6.045, 5.235, 8.648], [0.0, 0.0, 8.648], [-1.511, 2.618, 8.648], [-3.022, 5.235, 8.648], [-9.07, 1.746, 10.257], [-10.575, 4.364, 10.269], [-12.089, 6.978, 10.253], [-6.046, 1.74, 10.255], [-7.557, 4.365, 10.267], [-9.063, 6.976, 10.269], [-3.018, 1.742, 10.258], [-4.537, 4.361, 10.25], [-6.045, 6.978, 10.265], [-12.088, 1.75, 10.262], [-1.508, 4.362, 10.26], [-3.024, 6.982, 10.249], [-7.553, 0.87, 10.257], [-9.07, 3.493, 10.268], [-10.577, 6.105, 10.267], [-4.534, 0.867, 10.261], [-6.045, 3.492, 10.252], [-7.558, 6.105, 10.268], [-1.514, 0.874, 10.258], [-3.02, 3.488, 10.249], [-4.535, 6.108, 10.258], [-10.576, 0.877, 10.254], [-12.088, 3.492, 10.264], [-1.507, 6.109, 10.25], [-9.06, -0.006, 11.874], [-10.588, 2.635, 11.917], [-12.08, 5.223, 11.907], [-6.034, -0.019, 11.917], [-7.561, 2.621, 11.874], [-9.067, 5.235, 11.939], [-3.031, -0.006, 11.907], [-4.526, 2.599, 11.864], [-6.052, 5.245, 11.906], [-0.004, 0.016, 11.864], [-1.501, 2.622, 11.907], [-3.021, 5.234, 11.858], [-9.054, 1.731, 13.406], [-10.592, 4.364, 13.571], [-12.096, 7.002, 13.371], [-6.036, 1.76, 13.404], [-7.541, 4.345, 13.51], [-9.068, 6.997, 13.523], [-3.024, 1.738, 13.461], [-4.515, 4.342, 13.372], [-6.026, 6.97, 13.598], [-12.1, 1.743, 13.536], [-1.528, 4.394, 13.481], [-3.003, 6.973, 13.39], [-7.566, 0.886, 13.407], [-9.062, 3.474, 13.52], [-10.59, 6.125, 13.51], [-4.52, 0.873, 13.532], [-6.035, 3.467, 13.374], [-7.539, 6.105, 13.569], [-1.506, 0.879, 13.461], [-3.039, 3.497, 13.398], [-4.513, 6.078, 13.477], [-10.583, 0.858, 13.408], [-12.105, 3.5, 13.595], [-1.527, 6.128, 13.377], [-1.876, 2.805, 15.632], [-5.736, 4.642, 15.646], [-9.063, 5.229, 15.685], [-12.393, 5.844, 15.652], [-4.151, 7.651, 15.633], [-6.273, 0.472, 15.644], [-10.347, 2.167, 15.638], [-0.384, 0.63, 18.81], [-4.241, 1.927, 18.808], [-7.824, 2.942, 18.824], [-11.504, 4.053, 18.822], [-2.994, 5.215, 18.808], [-6.574, 6.413, 18.806], [-10.308, 7.516, 18.813], [-1.727, 2.982, 21.597], [-5.397, 4.104, 21.597], [-9.068, 5.226, 21.597], [-12.738, 6.348, 21.597], [-4.318, 7.47, 21.597], [-6.477, 0.739, 21.597], [-10.147, 1.86, 21.597], [-0.432, 0.739, 24.213], [-4.102, 1.86, 24.213], [-7.772, 2.982, 24.213], [-11.442, 4.104, 24.213], [-3.022, 5.226, 24.213], [-6.693, 6.348, 24.213], [-10.363, 7.47, 24.213]]}, "structure_relaxed_by_DFT": {"cell_angstrom": [[-1.511, 7.853, 0.0], [-12.09, 0.0, 0.0], [0.0, 0.0, 29.713]], "elements": ["Ti", "Ti", "Ti", "Ti", "Ti", "Ti", "Ti", "Ti", "Ti", "Ti", "Ti", "Ti", "B", "B", "B", "B", "B", "B", "B", "B", "B", "B", "B", "B", "B", "B", "B", "B", "B", "B", "B", "B", "B", "B", "B", "B", "Ti", "Ti", "Ti", "Ti", "Ti", "Ti", "Ti", "Ti", "Ti", "Ti", "Ti", "Ti", "B", "B", "B", "B", "B", "B", "B", "B", "B", "B", "B", "B", "B", "B", "B", "B", "B", "B", "B", "B", "B", "B", "B", "B", "Ti", "Ti", "Ti", "Ti", "Ti", "Ti", "Ti", "Ti", "Ti", "Ti", "Ti", "Ti", "B", "B", "B", "B", "B", "B", "B", "B", "B", "B", "B", "B", "B", "B", "B", "B", "B", "B", "B", "B", "B", "B", "B", "B", "La", "La", "La", "La", "La", "La", "La", "La", "La", "La", "La", "La", "La", "La", "La", "La", "La", "La", "La", "La", "La", "La", "La", "La", "La", "La", "La", "La"], "positions_angstrom": [[-9.067, 0.0, 5.5], [-10.579, 2.618, 5.5], [-12.09, 5.235, 5.5], [-6.045, 0.0, 5.5], [-7.556, 2.618, 5.5], [-9.067, 5.235, 5.5], [-3.022, 0.0, 5.5], [-4.534, 2.618, 5.5], [-6.045, 5.235, 5.5], [-12.09, 0.0, 5.5], [-1.511, 2.618, 5.5], [-3.022, 5.235, 5.5], [-9.068, 1.745, 7.03], [-10.579, 4.363, 7.03], [-12.09, 6.98, 7.03], [-6.045, 1.745, 7.03], [-7.556, 4.363, 7.03], [-9.068, 6.98, 7.03], [-3.022, 1.745, 7.03], [-4.534, 4.363, 7.03], [-6.045, 6.98, 7.03], [-12.09, 1.745, 7.03], [-1.511, 4.363, 7.03], [-3.022, 6.98, 7.03], [-7.556, 0.873, 7.03], [-9.068, 3.49, 7.03], [-10.579, 6.108, 7.03], [-4.534, 0.873, 7.03], [-6.045, 3.49, 7.03], [-7.556, 6.108, 7.03], [-1.511, 0.873, 7.03], [-3.022, 3.49, 7.03], [-4.534, 6.108, 7.03], [-10.579, 0.873, 7.03], [-12.09, 3.49, 7.03], [-1.511, 6.108, 7.03], [-9.068, 0.0, 8.648], [-10.579, 2.618, 8.648], [-12.09, 5.235, 8.648], [-6.045, 0.0, 8.648], [-7.556, 2.618, 8.648], [-9.068, 5.235, 8.648], [-3.022, 0.0, 8.648], [-4.534, 2.618, 8.648], [-6.045, 5.235, 8.648], [0.0, 0.0, 8.648], [-1.511, 2.618, 8.648], [-3.022, 5.235, 8.648], [-9.069, 1.749, 10.258], [-10.578, 4.363, 10.273], [-12.089, 6.98, 10.255], [-6.045, 1.741, 10.256], [-7.56, 4.366, 10.264], [-9.065, 6.975, 10.266], [-3.02, 1.741, 10.263], [-4.536, 4.364, 10.253], [-6.047, 6.98, 10.27], [-12.092, 1.75, 10.263], [-1.508, 4.36, 10.258], [-3.025, 6.983, 10.256], [-7.555, 0.869, 10.258], [-9.07, 3.495, 10.266], [-10.576, 6.105, 10.264], [-4.532, 0.868, 10.263], [-6.047, 3.49, 10.256], [-7.558, 6.107, 10.273], [-1.514, 0.876, 10.264], [-3.02, 3.487, 10.256], [-4.537, 6.11, 10.258], [-10.579, 0.877, 10.256], [-12.088, 3.49, 10.27], [-1.51, 6.107, 10.253], [-9.063, -0.001, 11.848], [-10.584, 2.624, 11.898], [-12.086, 5.233, 11.884], [-6.04, -0.006, 11.898], [-7.561, 2.619, 11.848], [-9.068, 5.235, 11.923], [-3.026, -0.005, 11.901], [-4.529, 2.608, 11.847], [-6.049, 5.238, 11.883], [-0.005, 0.01, 11.848], [-1.508, 2.622, 11.901], [-3.023, 5.235, 11.838], [-9.058, 1.728, 13.396], [-10.589, 4.364, 13.538], [-12.094, 6.998, 13.349], [-6.047, 1.761, 13.393], [-7.545, 4.344, 13.493], [-9.076, 7.0, 13.504], [-3.03, 1.749, 13.478], [-4.524, 4.344, 13.341], [-6.037, 6.971, 13.547], [-12.094, 1.741, 13.502], [-1.529, 4.394, 13.467], [-3.007, 6.967, 13.43], [-7.566, 0.889, 13.396], [-9.06, 3.471, 13.504], [-10.591, 6.126, 13.493], [-4.53, 0.876, 13.502], [-6.041, 3.473, 13.349], [-7.546, 6.106, 13.538], [-1.504, 0.869, 13.479], [-3.039, 3.503, 13.43], [-4.517, 6.076, 13.467], [-10.577, 0.856, 13.393], [-12.098, 3.499, 13.547], [-1.521, 6.127, 13.341], [-1.755, 2.801, 15.685], [-5.616, 4.504, 15.684], [-9.068, 5.235, 15.703], [-12.52, 5.966, 15.685], [-4.29, 7.668, 15.685], [-6.302, 0.511, 15.696], [-10.323, 2.108, 15.696], [-0.41, 0.722, 18.889], [-4.146, 1.887, 18.892], [-7.756, 2.977, 18.877], [-11.444, 4.11, 18.867], [-3.019, 5.229, 18.875], [-6.672, 6.352, 18.864], [-10.378, 7.497, 18.877], [-1.728, 2.99, 21.337], [-5.398, 4.111, 21.337], [-9.068, 5.233, 21.337], [-12.738, 6.355, 21.337], [-4.318, 7.477, 21.337], [-6.477, 0.746, 21.337], [-10.147, 1.868, 21.337], [-0.432, 0.746, 23.952], [-4.102, 1.868, 23.952], [-7.772, 2.989, 23.952], [-11.443, 4.111, 23.952], [-3.023, 5.233, 23.952], [-6.693, 6.355, 23.952], [-10.363, 7.477, 23.952]]}, "work_of_adhesion_is_capped": "The calculated work to part is larger than the metal's own work of cohesion, so the work of adhesion is the latter. The work to part is the interface's, and a margin of under about 0.1 J/m² doesn't settle which would break first.", "run_times": ["search of a film's placings with PET-MAD (136 atoms): 49 s on 16 vCPUs (Intel Xeon).", "r²SCAN+rVV10 relaxation of a slab, 5 runs (28 to 136 atoms): 32 to 557 s each on 16 vCPUs (AMD EPYC, Intel Xeon)."]}